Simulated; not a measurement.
{"formula": "Ca2Ir3O9", "space_group": "Im-3", "property": "Mössbauer parameters", "of": {"nucleus": "193Ir"}, "method": {"name": "r²SCAN", "program": "dft", "known_error": "These runs use the DFT code's usual PAW data, as the ground state did."}, "notes": ["The hyperfine field rests on the calculated magnetic order, leaves out its orbital and dipolar parts, which can be as large, and isn't given as a value. It has hardly been tested at this nucleus, and may be several times off.", "Spin–orbit coupling is left out, which can move the gradients at and beside Ir. In our tests it moved some heavy elements' by next to nothing, and Bi's in Bi₂Se₃ by over half.", "The gradients are those of the magnetic state, whose order, uneven filling of the orbitals or slight distortion can give a site a gradient or an asymmetry that the structure's symmetry forbids.", "The gradient at Ir depends on how its open d shell is filled, which spin–orbit coupling, left out here, can change. In our tests on four salts of Fe with nearly degenerate d orbitals, the splittings were mostly 1.6 to 3 times too large.", "Where the asymmetry is near 1, the signs and Vzz's axis say little.", "A range runs over a site's atoms, which the magnetic state makes differ.", "The remaining notes are on the crystal's structure and ground state.", "Without a U, r²SCAN can turn an insulating oxide or halide with moments into a metal.", "The magnetic orders were compared without spin–orbit coupling, which is strong on Ir, and can change which is lowest.", "r²SCAN can give a metal moments that are too large, or that the real one lacks, and can choose the wrong order."], "caution": "The crystal's structure or ground state is in some doubt; see the notes after the results.", "values": {"sites": {"Ir": {"isomer_shift_mm_per_s": {"from": -0.4, "to": -0.3}, "quadrupole_splitting_mm_per_s": {"from": -2.2, "to": 2.16}, "Vzz_1e21_V_per_m2": {"from": -13.1, "to": 13.7}, "asymmetry": {"from": 0.35, "to": 0.88}, "Vzz_axis": "along ⟨100⟩", "contact_hyperfine_field_T": null}}}, "structure": {"cell": {"a": 9.231}, "sites": [["Ca", "8c", 0.25, 0.25, 0.25], ["Ir", "12e", 0.1603, 0, 0.5], ["O", "12d", 0.3645, 0, 0], ["O", "24g", 0, 0.3238, 0.2866]], "relaxed_in": "r²SCAN", "starting_structure": "a guess, made by putting other elements into another crystal's structure, and relaxing or resizing it with learned potentials"}, "ground_state": {"method": "r²SCAN", "program": "dft", "energy_above_hull_meV_per_atom": 65, "magnetic_order": "antiferromagnetic"}, "notes_on_the_results": {"notes": ["The parameters are for atoms at rest. Velocities are for the γ ray of 73 keV. The splitting has the sign of eQVzz, for the ground level's tabulated quadrupole moment Q of +751 mb (Stone, IAEA, INDC(NDS)-0833, 2021).", "At Ir, a coarser mesh of k-points changes the quadrupole splitting by 0.21 mm/s.", "At Ir the calculation gives a contact hyperfine field of size 28.0 to 55.0 T.", "By Löwdin's projections in the DFT code, Ir's d orbitals hold 6.93 electrons, and dxy + dx²−y² − (dxz + dyz)/2 − dz² is +0.13, with z along the axis of Vzz. These counts move charge from anions to cations, so they compare only between sites with like neighbours, and to about 0.03 electron. A positive imbalance makes Vzz more positive, but uneven p orbitals, which aren't counted, often outweigh it.", "The isomer shift is against Ir metal, from the density at the nucleus by a straight line that is fitted to the measured shifts of 7 sites. So few sites make the known error itself unsure, and five of them are complex ions, which we calculated in salts of our own choice.", "The remaining notes are on the crystal's structure and ground state.", "In its magnetic order, a distortion shifts atoms by up to 0.01 Å, which is averaged out in the structure that is given.", "Spin–orbit coupling takes the ground state's density of states at the Fermi level from 0.23 to 0.51 per eV per atom. So large a change may come from a sharp peak, and is then unreliable."]}, "run_times": {"this_property": ["r²SCAN single point with electric field gradients (56 atoms, 128 k-points, spin-polarised): 4.0 min on 16 vCPUs (Intel Xeon).", "r²SCAN single point with electric field gradients on a coarser k-mesh as a check (56 atoms, 96 k-points, spin-polarised): 75 s on 16 vCPUs (Intel Xeon).", "r²SCAN single point (56 atoms, 128 k-points, spin-polarised): 2.6 min on 16 vCPUs (AMD EPYC).", "Together these used 2.1 vCPU-hours."]}}